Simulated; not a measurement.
{"material": "amorphous SiO₂/largely crystalline HfO₂ with an oxide layer of 75% Ca and 25% Sn", "family": "dipole layers between amorphous silica and largely crystalline hafnia", "design": {"dopant": "Sn", "codopant": "Ca", "share": 75}, "added_cations_1e14_per_cm2": {"Ca": 5.44, "Sn": 1.81}, "method": "Learned potentials made this structure. NEP89 quenched the two films, and PET-MAD relaxed them, and then, with every mass set to 25 u, melted the middle of the stack at 5000 K, held it at 3200 K for 4.5 ps, cooled it to 1400 K in 9 ps and then to 100 K, and relaxed it. r²SCAN at 500 eV (PAW, Γ point, dipole correction) then relaxed it for up to 12 steps, towards 0.12 eV/Å. Atoms tagged 0 stayed where the potentials put them, and those tagged 2 moved as one body. The undoped stacks' and crystalline oxides' values were calculated beforehand in the DFT code, with the same PAW files. A threshold shift is the vacuum step of a blank, which is the same stack with a layer of HfO₂, less this stack's.", "check_against_measurements": "This method missed its check: for six elements, differences between mean shifts were 0.32 V off, where 0.25 was allowed and predicting no change gives 0.44. That supports a large change's direction, and not its size. The other quantities are unchecked. No measured shift was compared for Ca. No measured shift was compared for Sn.", "limits": "There is no silicon channel, gate metal or fixed charge, and the layer was put at the interface by hand. The potentials have no explicit long-range electrostatics. PET-MAD's energies favour large dipoles more than r²SCAN's do, so it probably exaggerates differences between layers. The slab's free faces can set its gap. The melt's height is fixed by an assumed volume for each oxide, which the added thickness mostly repeats.", "note": "This is one small glass. Its step scatters from glass to glass by 0.6 to 1.2 V, depending on the layer, so only the mean of many is a prediction. A state's shares are as the DFT code divides it among the atoms, and another division would give other shares.", "zero_of_the_shifts": "The blank only adds HfO₂ to HfO₂, which should shift nothing, yet its vacuum step lies 0.26 ± 0.05 V from that of the stack with no layer, for an unknown cause. So the zero of these shifts is unsure by about that much, and those from the blank were mostly more negative than the measured ones.", "threshold_shift_of_all_cells_V": {"mean": -0.666, "standard_error": 0.08, "cells": 123, "mean_from_the_stack_with_no_layer": -0.394}, "r2SCAN": {"vacuum_step_hafnia_less_silica_eV": 0.179, "slab_gap_eV": 2.754, "highest_filled_state_shares": {"O": 0.95, "Si": 0.0, "Hf": 0.05, "Sn": 0.0, "Ca": 0.0}, "lowest_empty_state_shares": {"O": 0.55, "Si": 0.05, "Hf": 0.06, "Sn": 0.31, "Ca": 0.03}, "threshold_shift_V": -1.856, "largest_force_left_eV_per_angstrom": 0.615, "dopants": {"Ca": {"effective_coordination_number": 5.38, "oxygen_bond_angstrom": 2.375, "share_of_its_oxygens_on_Si": 0.54, "share_of_its_oxygens_on_Hf": 0.54}, "Sn": {"effective_coordination_number": 4.68, "oxygen_bond_angstrom": 2.012, "share_of_its_oxygens_on_Si": 0.5, "share_of_its_oxygens_on_Hf": 0.6}}, "Si_O_Si_bridges": 40, "oxygens_on_one_Si": 16, "O_O_bonds": 0}, "structure_from_the_learned_potentials": {"cell_angstrom": [10.5, 10.5, 29.0], "elements": "O O O O Si O O Si Si Si O O Si O O O O Si Si O O O O O Si Si O Si O O O O O Si Si Si O Si Si Si Si O O O O O O Si O O O O O O O O O O Si Si Si O O Si O O Si O O O Si O O O Hf O O Hf O O O Hf O O Hf O Hf Hf O O O O Hf Hf Hf O O O Hf Hf O O O O O O O Hf Hf Hf Hf O O Hf Hf O O O O Hf O O Hf Hf O Hf O Hf O O O Hf O O O O O O Hf O O O O O Sn O O Ca O Ca O Sn Ca O Ca O Ca O O O O Ca", "tags": "010010111110011101101110100110101000000001110010011010100001000001101110212112121222212221121112211222222211111112221111121121121212121222221211111111111111111111", "positions_angstrom": [[6.782, 2.084, 7.537], [6.937, 7.392, 10.42], [2.41, 1.189, 8.335], [6.141, 0.869, 5.298], [10.435, 6.986, 11.802], [6.708, 7.78, 6.566], [5.018, 9.01, 10.432], [0.636, 2.553, 11.388], [10.201, 4.962, 9.792], [5.369, 7.43, 10.703], [8.408, 0.228, 13.341], [4.824, 8.987, 5.419], [7.979, 6.825, 6.984], [5.931, 0.254, 12.414], [4.693, 6.251, 9.813], [0.596, 5.843, 10.831], [10.348, 5.186, 8.219], [2.418, 0.499, 9.807], [8.37, 7.078, 9.849], [9.706, 1.882, 7.94], [1.267, 1.168, 10.763], [9.834, 8.121, 14.996], [8.666, 5.475, 10.067], [5.014, 4.557, 7.735], [5.205, 0.021, 10.977], [10.426, 5.354, 6.604], [1.465, 5.712, 6.152], [6.852, 0.473, 13.89], [2.076, 9.444, 9.437], [2.702, 5.34, 8.43], [10.488, 3.431, 10.195], [10.083, 3.88, 6.048], [9.942, 2.353, 12.479], [9.359, 0.531, 8.774], [7.016, 2.098, 5.924], [4.957, 0.007, 6.026], [5.346, 5.989, 5.476], [6.513, 0.741, 8.394], [1.21, 9.049, 8.058], [5.143, 7.518, 6.086], [9.977, 2.309, 6.393], [6.245, 10.217, 15.134], [0.771, 5.968, 14.525], [9.389, 6.375, 12.924], [9.336, 6.486, 6.109], [7.905, 10.429, 8.413], [3.72, 0.685, 10.783], [2.366, 6.455, 7.303], [0.948, 1.643, 6.058], [5.054, 7.208, 12.238], [6.12, 0.972, 9.965], [7.331, 5.355, 7.173], [9.466, 7.881, 10.755], [8.602, 1.874, 5.584], [1.841, 3.303, 12.212], [1.222, 7.476, 7.848], [6.362, 3.542, 5.524], [3.753, 7.246, 6.949], [2.174, 0.802, 6.738], [4.371, 6.486, 13.512], [5.979, 4.816, 6.454], [10.334, 9.829, 8.333], [5.356, 10.391, 7.623], [4.13, 4.898, 9.051], [1.809, 9.721, 6.71], [3.269, 5.387, 12.876], [8.151, 6.714, 16.71], [3.577, 0.885, 5.918], [9.207, 0.84, 10.338], [5.521, 5.619, 14.25], [9.755, 6.603, 14.525], [8.545, 7.534, 8.304], [7.66, 5.49, 21.876], [0.844, 4.425, 17.51], [2.408, 6.609, 22.172], [1.006, 1.652, 17.815], [0.945, 8.041, 12.383], [9.41, 1.357, 22.174], [10.249, 9.63, 18.566], [7.658, 8.016, 21.684], [3.777, 3.031, 14.058], [4.158, 4.025, 23.273], [4.15, 2.769, 21.689], [5.909, 7.982, 23.635], [2.408, 1.36, 22.174], [3.881, 3.646, 10.006], [5.91, 6.608, 22.167], [4.158, 9.274, 23.27], [2.411, 5.175, 23.702], [1.421, 7.393, 17.368], [6.023, 3.712, 19.431], [0.655, 8.015, 21.686], [7.786, 2.457, 19.459], [5.49, 4.96, 17.981], [3.863, 7.95, 19.461], [5.912, 5.173, 23.696], [0.657, 2.766, 21.691], [7.445, 1.252, 17.92], [5.658, 3.634, 14.45], [5.91, 1.358, 22.172], [9.409, 2.73, 23.644], [2.406, 7.982, 23.642], [5.909, 10.422, 23.699], [2.41, 10.424, 23.7], [4.158, 0.243, 21.88], [7.658, 2.766, 21.688], [4.561, 9.185, 18.076], [1.92, 4.415, 14.294], [2.322, 5.673, 17.664], [0.544, 7.89, 19.099], [4.176, 2.567, 19.604], [2.101, 9.241, 19.586], [8.807, 3.601, 18.307], [0.658, 9.271, 23.271], [7.659, 9.27, 23.269], [9.41, 10.42, 23.701], [2.325, 6.605, 19.758], [2.517, 1.513, 20.097], [5.756, 6.901, 20.001], [10.175, 2.922, 17.093], [3.552, 4.09, 18.493], [7.66, 0.241, 21.882], [5.872, 0.194, 18.387], [7.669, 7.465, 19.459], [9.408, 7.979, 23.639], [0.806, 0.538, 19.461], [0.779, 2.931, 15.092], [7.66, 4.024, 23.269], [4.252, 6.591, 17.783], [9.408, 5.173, 23.698], [9.142, 7.477, 17.746], [0.66, 4.022, 23.275], [9.49, 6.89, 20.11], [5.908, 2.733, 23.64], [5.856, 1.252, 20.082], [0.66, 0.239, 21.881], [0.661, 5.488, 21.882], [2.408, 2.733, 23.646], [9.411, 6.607, 22.169], [4.15, 8.018, 21.686], [0.896, 0.02, 13.757], [4.158, 5.492, 21.881], [2.926, 4.802, 15.888], [8.832, 5.717, 15.58], [3.853, 3.602, 11.968], [5.772, 3.52, 12.228], [4.366, 1.491, 17.922], [1.519, 8.463, 14.542], [6.923, 2.107, 14.052], [2.945, 2.55, 16.628], [7.222, 9.208, 18.782], [10.099, 1.344, 14.25], [10.207, 9.914, 11.852], [9.481, 1.398, 20.055], [5.145, 8.314, 15.988], [9.265, 1.38, 15.984], [8.677, 9.614, 16.732], [5.618, 3.795, 16.419], [7.223, 7.806, 16.038], [3.66, 7.568, 14.444], [7.24, 5.975, 17.89], [7.672, 2.112, 11.619]]}, "structure_after_r2SCAN": {"cell_angstrom": [10.5, 10.5, 29.0], "elements": "O O O O Si O O Si Si Si O O Si O O O O Si Si O O O O O Si Si O Si O O O O O Si Si Si O Si Si Si Si O O O O O O Si O O O O O O O O O O Si Si Si O O Si O O Si O O O Si O O O Hf O O Hf O O O Hf O O Hf O Hf Hf O O O O Hf Hf Hf O O O Hf Hf O O O O O O O Hf Hf Hf Hf O O Hf Hf O O O O Hf O O Hf Hf O Hf O Hf O O O Hf O O O O O O Hf O O O O O Sn O O Ca O Ca O Sn Ca O Ca O Ca O O O O Ca", "tags": "010010111110011101101110100110101000000001110010011010100001000001101110212112121222212221121112211222222211111112221111121121121212121222221211111111111111111111", "positions_angstrom": [[6.782, 2.084, 7.537], [6.976, 7.387, 10.368], [2.41, 1.189, 8.335], [6.141, 0.869, 5.298], [10.648, 6.983, 11.704], [6.708, 7.78, 6.566], [4.981, 8.9, 10.549], [0.673, 2.496, 11.419], [10.257, 4.926, 9.792], [5.426, 7.335, 10.737], [8.468, 0.057, 13.207], [4.824, 8.987, 5.419], [7.979, 6.825, 6.984], [5.991, 0.214, 12.336], [4.709, 6.253, 9.771], [0.729, 5.829, 10.719], [10.348, 5.186, 8.219], [2.431, 0.475, 9.794], [8.423, 7.043, 9.852], [9.706, 1.882, 7.94], [1.26, 1.13, 10.705], [10.506, 7.887, 15.116], [8.727, 5.448, 10.093], [5.014, 4.557, 7.735], [5.212, -0.054, 10.96], [10.426, 5.354, 6.604], [1.465, 5.712, 6.152], [6.909, 0.233, 13.827], [2.098, 9.424, 9.414], [2.702, 5.34, 8.43], [10.561, 3.412, 10.227], [10.083, 3.88, 6.048], [9.969, 2.313, 12.499], [9.359, 0.531, 8.774], [7.016, 2.098, 5.924], [4.957, 0.007, 6.026], [5.346, 5.989, 5.476], [6.513, 0.741, 8.394], [1.21, 9.049, 8.058], [5.143, 7.518, 6.086], [9.977, 2.309, 6.393], [6.181, 9.814, 14.864], [1.025, 5.503, 14.49], [9.735, 6.436, 12.929], [9.336, 6.486, 6.109], [7.905, 10.429, 8.413], [3.732, 0.639, 10.77], [2.366, 6.455, 7.303], [0.948, 1.643, 6.058], [5.261, 6.886, 12.243], [6.094, 0.923, 9.943], [7.331, 5.355, 7.173], [9.55, 7.831, 10.724], [8.602, 1.874, 5.584], [1.94, 3.125, 12.24], [1.222, 7.476, 7.848], [6.362, 3.542, 5.524], [3.753, 7.246, 6.949], [2.174, 0.802, 6.738], [4.51, 6.236, 13.522], [5.979, 4.816, 6.454], [10.334, 9.829, 8.333], [5.356, 10.391, 7.623], [4.13, 4.898, 9.051], [1.809, 9.721, 6.71], [3.432, 5.112, 12.967], [8.406, 6.441, 16.694], [3.577, 0.885, 5.918], [9.207, 0.849, 10.324], [5.631, 5.444, 14.418], [10.186, 6.43, 14.523], [8.545, 7.534, 8.304], [8.287, 4.353, 21.938], [1.717, 2.961, 17.832], [3.036, 5.472, 22.234], [1.36, 0.293, 17.64], [1.208, 8.062, 12.128], [10.038, 0.221, 22.236], [10.699, 8.566, 19.189], [8.285, 6.879, 21.746], [3.955, 2.66, 13.977], [4.786, 2.888, 23.334], [4.777, 1.632, 21.751], [6.536, 6.845, 23.697], [3.035, 0.223, 22.236], [3.927, 3.636, 10.005], [6.538, 5.471, 22.229], [4.785, 8.138, 23.332], [3.038, 4.038, 23.764], [1.593, 6.141, 17.745], [6.682, 2.742, 19.438], [1.283, 6.879, 21.748], [8.394, 1.468, 19.552], [6.026, 4.193, 18.218], [4.442, 7.026, 19.56], [6.539, 4.037, 23.758], [1.284, 1.629, 21.753], [8.182, 0.146, 18.055], [5.761, 3.389, 14.498], [6.537, 0.221, 22.234], [10.037, 1.594, 23.706], [3.033, 6.845, 23.704], [6.536, 9.285, 23.761], [3.037, 9.287, 23.762], [4.785, -0.894, 21.942], [8.285, 1.629, 21.75], [5.102, 8.242, 18.125], [2.099, 3.914, 14.44], [2.783, 4.646, 17.969], [1.12, 6.865, 19.514], [4.837, 1.576, 19.684], [2.753, 8.243, 19.645], [9.336, 2.692, 18.357], [1.286, 8.134, 23.333], [8.287, 8.133, 23.331], [10.037, 9.284, 23.762], [2.951, 5.607, 19.988], [3.145, 0.492, 20.119], [6.371, 5.67, 20.005], [10.692, 1.929, 17.203], [4.2, 3.185, 18.694], [8.287, -0.896, 21.944], [6.497, -0.821, 18.408], [8.217, 6.531, 19.562], [10.035, 6.842, 23.7], [1.425, -0.428, 19.501], [0.786, 2.56, 15.185], [8.288, 2.887, 23.331], [4.614, 5.703, 17.922], [10.035, 4.036, 23.76], [9.459, 6.824, 17.855], [1.287, 2.886, 23.337], [10.025, 5.738, 20.164], [6.535, 1.596, 23.702], [6.479, 0.28, 20.119], [1.287, -0.898, 21.943], [1.288, 4.351, 21.944], [3.035, 1.596, 23.708], [10.038, 5.47, 22.231], [4.778, 6.881, 21.748], [0.997, 0.008, 13.464], [4.785, 4.355, 21.943], [3.169, 4.134, 16.014], [8.987, 5.673, 15.365], [3.967, 3.409, 11.966], [5.896, 3.408, 12.218], [4.986, 0.564, 17.975], [1.918, 8.594, 14.157], [7.043, 1.879, 14.08], [3.575, 1.769, 16.766], [7.528, 8.318, 19.432], [10.075, 1.101, 14.156], [10.283, 9.863, 11.672], [10.146, 0.5, 20.091], [5.435, 7.487, 16.013], [9.578, 0.676, 15.958], [9.631, 9.066, 17.066], [5.821, 3.214, 16.436], [7.607, 7.82, 16.376], [3.828, 7.369, 14.405], [7.488, 5.412, 17.594], [7.69, 2.022, 11.673]]}, "run_times": ["melt and quench of 2 cells with the learned potential PET-MAD, 64 runs (162 atoms): 1,901 to 6,134 s each on 4 vCPUs (AMD EPYC, Intel Xeon).", "r²SCAN relaxation, 128 runs (162 atoms): 123 to 1,045 s each on 16 vCPUs (AMD EPYC, Intel Xeon).", "HSE06 single point, 4 runs (162 atoms): 644 to 1,051 s each on 16 vCPUs (Intel Xeon)."]}